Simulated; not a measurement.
{"material": "amorphous Ge₁₉Se₈₁", "family": "infrared chalcogenide glasses", "design": {"base": "Se", "second": "Ge", "second_percent": 19, "third": null, "third_percent": 0, "fourth": null, "fourth_percent": 0}, "nominal_atomic_percent": {"Ge": 19.0, "Se": 81.0}, "method": "One cell of this glass, which learned potentials quenched from the melt and DFT then relaxed. One cell's values scatter about the glass's. The melts were cooled under a load, which was chosen to bring six trial glasses near their measured densities. So fast a quench leaves more disorder than a real glass has, and the composition may really crystallise or unmix. VASP then calculated the cells in r²SCAN+rVV10 at one k-point, without spin. A cell counts as relaxed if no force is over 0.15 eV/Å. A learned potential proposes how the ions follow a strain or a field, and directions in which it slides are pinned. That can leave one cell's modulus a fifth too high. The moduli are Voigt's averages, an upper bound. Neighbours are counted within 0.4 Å of the sum of their covalent radii but not across four-membered rings, and their means are over the atoms. The mean bond length averages each kind of bond's median. The formation energy is from the elements' crystals and molecules, whose runs had their own cutoff and k-meshes, with no correction. The electrons' responses are plain r²SCAN's. The spectrum is of independent electrons on a finer mesh, with the empty bands raised by HSE06's shift. Tauc's line is fitted where α is 100,000 to 400,000 per cm. The index is at 1550 nm, from that spectrum alone. The index leaves out the defects' absorption, below the Tauc gap or under 0.25 eV in r²SCAN. A nearly gapless cell's index can be a fifth from the others'.", "check_against_measurements": {"summary": "Against measurements on chalcogenide films and glasses, this method's mean error, and its root-mean-square error in a change, were: density 3% low and 4% (32 cases, and 1 with no value); Young's modulus 14% low and 20% (32 cases); index 7% high and 11% (18 cases); dielectric constant κ 4% high and 24% (8 cases, and 2 with no value); Tauc gap 22% low and 29% (27 cases). Over amorphous materials of all sorts, they were 1% high and 2% for 50 bond lengths, and 1% high and 13% for 53 coordination numbers. Between like materials the Tauc gap did no better than predicting no change. There were too few cases to judge dielectric constant κ. No formation energy or thermal conductivity was compared.", "properties": {"density": {"bar": "met", "least_change_taken_as_resolved": "10%"}, "Young's modulus": {"bar": "missed, with an error in a change of 20%, against a bar of 13% and 44% for predicting no change", "least_change_taken_as_resolved": "22%"}, "refractive index": {"bar": "missed, with an error in a change of 11%, against a bar of 3.5% and 22% for predicting no change", "least_change_taken_as_resolved": "13%"}, "mean bond length": {"bar": "missed, with an error in a change of 2.7% among films, against a bar of 2% and 22% for predicting no change", "least_change_taken_as_resolved": "4%"}, "mean coordination number": {"bar": "missed, with an error in a change of 13% (15% among films), against a bar of 10% and 69% for predicting no change", "least_change_taken_as_resolved": "17%"}}, "failed": {"Tauc gap, between like materials": "an error in a change of 29%, against a bar of 9% and 24% for predicting no change"}}, "atoms_in_the_cell": {"Ge": 19, "Se": 81}, "density_g_per_cm3": 4.208, "youngs_modulus_gpa": 12.548, "mean_coordination": 2.38, "mean_bond_length_angstrom": 2.375, "formation_energy_ev_per_atom": -0.097, "bulk_modulus_gpa": 10.244, "shear_modulus_gpa": 4.842, "failures": [], "structure_from_the_learned_potential": {"cubic_cell_side_angstrom": 14.583, "positions_angstrom": {"Ge": [[2.495, 13.326, 0.348], [5.231, 14.119, 12.981], [0.146, 0.175, 1.388], [12.974, 0.28, 7.524], [8.115, 13.604, 0.19], [11.594, 9.373, 12.21], [1.143, 8.105, 0.23], [0.977, 5.267, 6.95], [13.869, 0.842, 11.126], [13.031, 7.502, 7.449], [4.107, 7.701, 13.503], [6.947, 6.145, 9.144], [10.923, 5.741, 13.196], [12.551, 2.718, 14.041], [10.199, 10.787, 0.081], [7.523, 6.806, 12.793], [5.763, 9.204, 7.365], [7.243, 13.197, 9.18], [11.774, 13.978, 4.946]], "Se": [[9.31, 6.994, 14.341], [14.57, 7.475, 9.263], [12.558, 10.522, 10.343], [11.463, 12.591, 10.622], [10.085, 3.347, 3.743], [3.46, 12.547, 12.962], [5.064, 0.886, 11.056], [7.895, 10.941, 9.661], [14.295, 2.779, 12.473], [12.604, 1.54, 5.546], [12.282, 4.893, 0.341], [0.213, 12.694, 0.229], [9.337, 10.103, 12.537], [3.545, 12.506, 2.345], [13.405, 12.578, 3.852], [5.79, 8.658, 5.036], [10.813, 7.627, 8.24], [0.823, 6.481, 3.044], [3.679, 7.801, 4.76], [1.607, 2.441, 4.734], [9.159, 1.559, 8.607], [6.181, 8.726, 13.103], [1.021, 4.724, 1.451], [10.57, 8.149, 2.591], [12.427, 10.032, 14.36], [12.747, 1.441, 1.459], [10.082, 4.005, 11.762], [12.777, 13.632, 12.259], [8.688, 0.102, 10.425], [1.278, 5.835, 13.942], [2.762, 4.421, 9.955], [11.394, 10.172, 5.668], [8.831, 4.347, 2.041], [7.098, 1.313, 7.537], [5.068, 7.561, 8.938], [0.599, 14.099, 3.639], [3.339, 8.581, 0.978], [10.42, 13.147, 0.175], [7.945, 5.98, 6.964], [2.408, 4.617, 5.147], [3.325, 1.143, 5.666], [8.612, 6.909, 10.667], [4.168, 5.31, 13.459], [4.013, 10.795, 7.807], [6.514, 4.823, 13.547], [7.975, 10.076, 7.501], [0.609, 14.072, 7.217], [5.193, 1.464, 4.292], [10.26, 8.269, 4.888], [6.161, 3.415, 5.176], [5.385, 0.947, 0.33], [2.164, 1.118, 0.583], [9.121, 9.978, 2.051], [4.915, 13.553, 9.722], [2.512, 8.266, 11.751], [11.374, 13.147, 7.149], [7.15, 12.705, 12.8], [7.381, 13.654, 6.849], [4.516, 3.633, 8.498], [3.674, 11.419, 5.558], [13.583, 9.408, 6.1], [9.963, 14.224, 3.446], [0.946, 13.051, 9.283], [0.981, 3.655, 8.716], [5.521, 5.004, 3.527], [13.293, 5.44, 6.273], [1.521, 0.327, 10.593], [7.59, 6.012, 3.121], [1.702, 7.427, 7.631], [12.537, 1.717, 9.339], [12.236, 7.135, 11.761], [0.869, 9.506, 12.912], [2.25, 9.836, 4.718], [10.488, 2.065, 13.059], [8.897, 1.452, 4.464], [10.089, 5.436, 7.651], [7.703, 1.353, 0.062], [6.244, 4.035, 9.988], [14.06, 8.048, 1.88], [7.245, 12.576, 2.186], [5.375, 11.334, 1.503]]}}, "structure_relaxed_by_dft": {"cubic_cell_side_angstrom": 14.532, "positions_angstrom": {"Ge": [[2.615, 13.168, 0.449], [5.343, 14.004, 13.043], [0.249, 0.089, 1.572], [12.905, 0.002, 7.582], [8.256, 13.515, 0.203], [11.632, 9.135, 12.043], [1.288, 8.623, 0.368], [0.966, 5.413, 6.715], [14.014, 0.667, 11.123], [12.858, 7.451, 7.311], [4.108, 7.897, 13.106], [6.827, 5.867, 9.064], [10.783, 5.475, 13.161], [12.546, 2.451, 14.001], [10.337, 10.714, 14.463], [7.428, 6.744, 12.659], [5.606, 9.03, 7.431], [7.299, 13.013, 9.11], [11.638, 13.864, 4.95]], "Se": [[9.146, 6.743, 14.307], [14.305, 7.316, 9.193], [12.574, 10.276, 10.136], [11.605, 12.373, 10.611], [10.043, 3.429, 4.106], [3.55, 12.449, 12.962], [5.21, 0.82, 11.111], [8.08, 10.765, 9.472], [14.361, 2.585, 12.517], [12.578, 1.389, 5.672], [12.077, 4.579, 0.4], [0.307, 12.562, 0.379], [9.408, 9.916, 12.404], [3.67, 12.183, 2.373], [13.225, 12.443, 3.796], [5.368, 8.77, 5.045], [10.645, 7.463, 8.128], [14.349, 7.56, 3.483], [3.12, 8.37, 4.772], [1.612, 2.906, 4.279], [9.151, 1.464, 8.471], [6.26, 8.797, 12.733], [0.964, 5.949, 2.185], [11.119, 8.297, 2.356], [12.512, 9.816, 14.156], [12.807, 1.371, 1.579], [10.042, 3.69, 11.729], [13.156, 13.237, 12.185], [8.751, 14.518, 10.312], [0.203, 6.554, 0.033], [2.526, 4.231, 9.745], [11.106, 9.991, 5.613], [9.152, 4.609, 2.276], [7.039, 1.256, 7.513], [4.916, 7.245, 8.858], [0.546, 13.885, 3.823], [3.608, 8.426, 0.803], [10.568, 13.081, 0.039], [7.831, 5.695, 6.895], [2.49, 4.997, 4.946], [2.957, 1.358, 5.394], [8.562, 6.559, 10.566], [4.036, 5.586, 12.557], [4.102, 10.659, 8.31], [6.082, 5.003, 13.542], [7.848, 9.856, 7.335], [0.575, 13.681, 7.216], [4.984, 1.331, 4.192], [10.39, 8.001, 4.547], [5.962, 3.304, 4.943], [5.502, 0.817, 0.489], [2.283, 1.008, 0.779], [9.347, 9.887, 1.916], [5.009, 13.409, 9.812], [2.469, 8.669, 11.545], [11.193, 12.931, 7.119], [7.251, 12.572, 12.801], [7.249, 13.538, 6.781], [4.369, 3.329, 8.465], [3.812, 11.736, 6.208], [13.35, 9.498, 6.125], [9.936, 14.278, 3.357], [1.165, 12.88, 9.33], [0.856, 3.604, 8.283], [5.506, 4.754, 3.082], [13.235, 5.53, 5.928], [1.715, 0.353, 10.417], [7.473, 5.975, 3.202], [1.55, 7.542, 7.622], [12.503, 1.417, 9.427], [12.079, 6.817, 11.646], [1.028, 9.95, 12.917], [2.078, 10.578, 5.298], [10.526, 1.723, 12.973], [8.773, 1.478, 4.417], [10.002, 5.247, 7.613], [7.792, 1.319, 0.1], [6.135, 3.744, 9.904], [0.41, 9.621, 2.339], [7.356, 12.489, 2.196], [5.553, 11.164, 1.46]]}}, "run_times": ["melt and quench on a learned NEP in LAMMPS, and an anneal on PET-MAD-S 1.6, 6 runs (100 atoms): 662 to 1,177 s each on 4 vCPUs (AMD EPYC, Intel Xeon).", "r²SCAN+rVV10 relaxation in VASP, 6 runs (100 atoms): 343 to 1,573 s each on 16 vCPUs (AMD EPYC, Intel Xeon).", "r²SCAN response to a field in VASP, 4 runs (100 atoms): 1,077 to 2,618 s each on 16 vCPUs (AMD EPYC, Intel Xeon).", "r²SCAN+rVV10 force constants in VASP, 4 runs (100 atoms): 422 to 824 s each on 16 vCPUs (AMD EPYC, Intel Xeon).", "r²SCAN+rVV10 elastic constants in VASP, 6 runs (100 atoms): 700 to 1,347 s each on 16 vCPUs (AMD EPYC, Intel Xeon).", "HSE06 levels in VASP, 4 runs (100 atoms): 149 to 388 s each on 16 vCPUs (AMD EPYC, Intel Xeon).", "r²SCAN optical spectrum in VASP, 4 runs (100 atoms): 370 to 726 s each on 16 vCPUs (AMD EPYC, Intel Xeon)."]}